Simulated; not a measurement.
{"formula": "MgHfIrPd", "space_group": "F-43m", "property": "plasma frequency and Fermi velocity", "method": {"name": "r²SCAN", "program": "The DFT code and BoltzTraP2 26.3.1", "known_error": "In our tests on 28 metals, its plasma frequencies missed the measured ones by 13% in the median and were mostly too high, most of all in the magnets Fe and FeSn, at 1.7 and 2.6 times the measured."}, "notes": ["BoltzTraP2 interpolated the bands from 120 irreducible k-points. The sums over the Fermi surface are at 300 K, without spin–orbit coupling. The plasma frequency is Drude's, unscreened. All electrons are taken to have one mean free path λ, which isn't calculated. Correlations that make electrons heavier are left out."], "structure": {"cell": {"a": 6.412}, "sites": [["Mg", "4a", 0, 0, 0], ["Hf", "4b", 0.5, 0.5, 0.5], ["Ir", "4c", 0.25, 0.25, 0.25], ["Pd", "4d", 0.75, 0.75, 0.75]], "relaxed_in": "r²SCAN", "starting_structure": "a calculated one from the Alexandria database"}, "values": {"plasma_frequency_eV": 5.99, "rms_fermi_velocity_1e5_m_per_s": 7.13, "resistivity_times_mean_free_path_1e-16_ohm_m2": 10.2}, "ground_state": {"method": "r²SCAN", "program": "dft", "energy_above_hull_meV_per_atom": 66, "magnetic_order": "none"}, "notes_on_the_results": {"notes": ["On their own k-mesh, these sums have 0.45 states per eV and atom at the Fermi level."]}, "run_times": {"this_property": ["r²SCAN single point with band energies, 3 runs (4 atoms, 9×9×9 k-mesh): from 9 s (bands at 47 k-points) to 22 s (bands at 320 k-points) on 4 vCPUs (AMD EPYC), summing to 44 s.", "BoltzTraP2, band interpolation and Boltzmann transport, 2 runs (4 atoms, 3 bands): 8 s (120 irreducible k-points) and 9 s (47 irreducible k-points) on 4 vCPUs (AMD EPYC).", "Together these used 4.1 vCPU-minutes."]}}